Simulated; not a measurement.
{"formula": "Zr2SnGeTe2", "space_group": "P-4m2", "property": "plasma frequency and Fermi velocity", "method": {"name": "r²SCAN", "program": "The DFT code and BoltzTraP2 26.3.1", "known_error": "In our tests on 28 metals, its plasma frequencies missed the measured ones by 13% in the median and were mostly too high, most of all in the magnets Fe and FeSn, at 1.7 and 2.6 times the measured."}, "notes": ["BoltzTraP2 interpolated the bands from 16830 irreducible k-points. The sums over the Fermi surface are at 300 K, without spin–orbit coupling. The plasma frequency is Drude's, unscreened. All electrons are taken to have one mean free path λ, which isn't calculated. Correlations that make electrons heavier are left out."], "structure": {"cell": {"a": 3.987, "c": 8.74}, "sites": [["Zr", "2g", 0, 0.5, 0.2561], ["Sn", "1a", 0, 0, 0], ["Ge", "1b", 0.5, 0.5, 0], ["Te", "2g", 0, 0.5, 0.621]], "relaxed_in": "r²SCAN", "starting_structure": "a calculated one from the Open Quantum Materials Database"}, "values": {"plasma_frequency_eV": 1.86, "rms_fermi_velocity_1e5_m_per_s": 4.68, "resistivity_times_mean_free_path_1e-16_ohm_m2": 72.5, "lowest_plasma_frequency_eV": 0.85, "highest_plasma_frequency_eV": 2.2, "resistivity_times_mean_free_path_along_best_axis_1e-16_ohm_m2": 53.7, "resistivity_times_mean_free_path_along_worst_axis_1e-16_ohm_m2": 241}, "ground_state": {"method": "r²SCAN", "program": "dft", "energy_above_hull_meV_per_atom": 11, "magnetic_order": "none"}, "notes_on_the_results": {"notes": ["The plasma frequency is 2.20 eV in the ab plane and 0.85 along c, with a root mean square of 1.86. On their own k-mesh, these sums have 0.14 states per eV and atom at the Fermi level.", "The resistivity times λ is 53.7 × 10⁻¹⁶ Ω m² in the ab plane and 241 along c, with a harmonic mean of 72.5."]}, "run_times": {"this_property": ["r²SCAN single point with band energies, 2 runs (6 atoms, 294 k-points): 18 s (bands at 65 k-points) and 25 s (bands at 147 k-points) on 4 vCPUs (AMD EPYC).", "r²SCAN single point with band energies, 19 runs (6 atoms, 294 k-points): from 11 s (bands at 320 k-points) to 53 s (bands at 2,312 k-points) on 16 vCPUs (AMD EPYC), summing to 8.9 min.", "BoltzTraP2, band interpolation and Boltzmann transport, 5 runs (6 atoms, 3 bands): from 3 s (65 irreducible k-points) to 43 s (2,312 irreducible k-points) on 4 vCPUs (AMD EPYC), summing to 62 s.", "BoltzTraP2, band interpolation and Boltzmann transport, 2 runs (6 atoms, 3 bands): 3.5 min (6,171 irreducible k-points) and 22 min (16,830 irreducible k-points) on 32 vCPUs (AMD EPYC).", "Together these used 16 vCPU-hours."]}}